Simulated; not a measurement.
{"formula": "Na2Ti2As2O", "space_group": "I4/mmm", "property": "the elastic constants, and the bulk, shear and Young's moduli, in HSE06", "method": {"name": "small strains in HSE06, starting from the crystal as relaxed in HSE06", "program": "dft", "run_in": "HSE06", "in_general": "The crystal is relaxed in HSE06, with D3 dispersion if its ground state is in HSE06+D3 or has layers, chains or molecules, and strained slightly along each independent direction, in its magnetic order. Each cell's atoms are relaxed on a coarse k-mesh, and r²SCAN's change of stress on a fine one corrects for that, except in magnetic, correlated or nearly gapless insulators. The moduli are Hill's means at 0 K. The DFT code relaxes the crystal and each strained cell's atoms, and gives the stresses. Our own scripts combine them and fit the constants."}, "caution": "Some of these results are doubtful; see the notes after them.", "structure": {"cell": {"a": 4.057, "c": 15.267}, "sites": [["Na", "4e", 0, 0, 0.1819], ["Ti", "4c", 0, 0.5, 0], ["As", "4e", 0, 0, 0.3827], ["O", "2a", 0, 0, 0]], "relaxed_in": "HSE06", "starting_structure": "a calculated one from the Materials Project"}, "values": {"bulk_modulus_in_HSE06_in_GPa": null, "shear_modulus_in_HSE06_in_GPa": null, "Young's_modulus_in_HSE06_in_GPa": null}, "notes_on_the_results": {"notes": ["There are no reliable elastic constants in HSE06. A strained cell lies 3.3 meV per atom lower than it would if its stress were linear in the strain, so the stresses give no reliable elastic constants. That can happen where a strain lets an open shell's orbitals or spins settle into another state, or where the crystal is near an instability.", "A linear fit to the stresses all the same gives, in GPa, C₁₁ = 156, C₁₂ = 77.2, C₁₃ = 23.3, C₃₃ = 83.6, C₄₄ = 28.5, C₆₆ = 76.8 (atoms relaxed under strains of about 1%, x along a and y in the plane of a and b, averaged over magnetic domains). Hill's mean of those gives a bulk modulus of 65.7 GPa and a shear modulus of 41.4 GPa. These numbers may be far off, and don't count as results."]}, "run_times": {"this_calculation": ["HSE06 relaxation in a fixed cell for the elastic constants, 9 runs (28 atoms, 18 k-points, spin-polarised): from 74 s to 5.3 min (both of those: 5 steps) on 32 vCPUs, summing to 26 min."]}}